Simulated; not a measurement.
{"step": "H in the O vacancy + H on a nearby anion → the vacancy + H₂, in a cell of charge +2", "site": "a vacancy of O", "place": "0.1 Å into the amorphous Al₂O₃ from interface 1, amorphous HfO₂ under amorphous Al₂O₃", "stack": "amorphous HfO₂ on amorphous Al₂O₃", "series": ["the reactions of one O vacancy (at O221, a vacancy of O) in a stack of amorphous HfO₂ on amorphous Al₂O₃, by the reagent", "the step H in the O vacancy + H on a nearby anion → the vacancy + H₂, in a cell of charge +2, at the O vacancy of amorphous HfO₂ in a stack of amorphous HfO₂ on amorphous Al₂O₃, by its depth at interface 1, amorphous HfO₂ under amorphous Al₂O₃", "H in the O vacancy + H on a nearby anion → the vacancy + H₂, in a cell of charge +2, at the vacancy that O221 leaves in a stack of amorphous HfO₂ on amorphous Al₂O₃, and in stacks made from the same glass, by the share of Zr among Hf and Zr"], "model": "The clean cell has 250 atoms and is 11.0 × 11.0 Å in the plane. It repeats 12 Å of amorphous HfO₂ and 11 Å of amorphous Al₂O₃, with no vacuum. The periodic stack has 12 Å of amorphous HfO₂ and 11 Å of amorphous Al₂O₃, with two abrupt interfaces and no hydrogen. Both glasses were melted and quenched together, with walls to keep their cations from mixing, on the learned potential NEP89, and then annealed on the learned potential PET-MAD, while a restraint kept the layers from polarising along the normal. This one was chosen from 8 that r²SCAN relaxed, by their energies, gaps, built-in fields and odd coordinations. r²SCAN aged it by keeping whichever of 210 local disturbances lowered it, and relaxed its atoms and its period at a fixed area. It is one model of many possible local structures.", "method": "Plane-wave PAW DFT in our DFT code, with waves that fade out about a cutoff of 510 eV and end at 561, the one k-point (¼, ¼, ¼) and 0.01 eV of Gaussian smearing. A model of springs sketched routes for this step, with its possible partners and the sides from which they meet. A learned potential followed those, and proposed 4 routes. The meta-GGA r²SCAN took a single point at each one's top, and relaxed the ends of the lowest 2, with all atoms free in a fixed lattice. It ran a climbing-image nudged elastic band of five inner images on 2 of them, and the one with about the lowest top is given, with a preference for the named bonds and for low ends. The screened hybrid HSE06 then relaxed that route's ends and band again. The values in the double range-separated hybrid HISS are single points on HSE06's structures. A charge's periodic images are removed by this study's own solution of Komsa and Pasquarello's model for layered dielectrics. In each structure that model's Gaussian charge was moved across the layers by its fitted dipole over that charge, and by 4 Å at most. The dipole was fitted again there, and that correction is the one used unless it gave a lower energy. A band edge is the bulk's in the same functional, lined up by the potential in its layer. Every functional's start, top and end were solved with a search for lower electronic states. This is one step at one site of one model, and another mechanism can be lower. The energies have no vibrations, tunnelling or temperature.", "known_errors": "Against 10 measured activation energies of H₂'s reaction with dangling bonds and of the H's loss, with zero-point terms, HSE06 was 0.35 eV off on average (16% of their size). That missed our marks, but beat predicting no change between like cases. The others' mean misses were: HISS 0.36 eV (17%), r²SCAN 0.39 eV (18%). At the Si and Ge of a channel, its barriers counted from H₂ in the gas were on average 0.33 eV too low (21%), and its energies to free an H atom 0.48 eV too high (18%). Some of the measured barriers count from H₂ dissolved in the oxide, which could move that first error by 0.1 eV (6%) either way. Those are all in Si, SiGe, SiC or SiO₂, and no other material's, passivant's or step's energy was checked. In 162 cases drawn at random, a wider search from another seed found a top over 0.1 eV lower in r²SCAN for 11, by up to 1.05 eV (65% of its barrier). In 124 cases, VASP's r²SCAN barrier on the same structures differed by 0.01 eV on average (0.9%).", "notes": ["In HSE06 O50 has left its own site at the end, and lies 0.2 Å from the vacancy's. So the vacancy has moved, and the energies that use the end include that move."], "conventions": "The reaction energy is the end's less the start's. Each is this route's own local minimum, with the reactants or the products side by side, and their lowest form can lie well under it. Atoms keep their numbers in the clean stack, but for added ones and the site's own H, which follow those, and z runs across the layers. Each near atom is given in one periodic image, so a bond may cross the cell's edge. An IAO charge is an atom's charge in our DFT code's intrinsic atomic orbitals. This thin cell's gap is wider than the bulk's, so it can hold a carrier on atoms that it would leave in a thick layer.", "bonds_in_HSE06": {"broken": ["Hf2–H251", "Hf17–O50", "O115–Al126", "O116–H252", "Al123–H251"], "formed": ["Hf8–O90", "Hf40–O226", "O50–Al123", "O116–Al123", "H251–H252"]}, "barrier_eV": {"HSE06": 0.52, "HISS": 0.64, "r²SCAN": 0.39}, "reverse_barrier_eV": {"HSE06": 1.29, "HISS": 1.43, "r²SCAN": 1.3}, "reaction_energy_eV": {"HSE06": -0.77, "HISS": -0.79, "r²SCAN": -0.91}, "agreement_of_the_functionals": {"spread_of_the_barrier": "0.25 eV, or 48% of HSE06's barrier", "all_give_the_reaction_energy_one_sign": true}, "paths": {"HSE06": {"distance_along_it_angstrom": [0.0, 1.06, 2.01, 3.03, 4.28, 5.59, 6.63], "uncorrected_energy_eV": [0.0, 0.04, 0.13, 0.55, 0.04, -0.63, -0.72], "lengths_angstrom": {"Hf2–H251": [2.21, 2.32, 2.43, 3.09, 3.37, 3.78, 4.21], "Hf8–O90": [3.18, 3.14, 2.36, 2.32, 2.33, 2.36, 2.3], "Hf15–H251": [2.92, 2.95, 2.92, 3.03, 2.96, 3.43, 3.72], "Hf17–O50": [2.13, 2.15, 2.2, 2.54, 2.96, 3.35, 3.43], "Hf40–O226": [3.47, 3.46, 3.22, 3.04, 2.96, 2.82, 2.72], "O50–Al123": [3.03, 2.54, 2.13, 1.95, 1.87, 1.86, 1.86], "O115–Al126": [2.23, 2.19, 2.18, 2.21, 2.27, 2.44, 2.54], "O116–Al123": [2.57, 2.77, 2.84, 2.75, 2.49, 2.01, 1.95], "O116–H252": [0.97, 0.98, 0.99, 1.39, 1.81, 2.04, 2.63], "Al123–H251": [1.68, 1.74, 1.78, 1.94, 2.8, 3.37, 3.28], "H251–H252": [1.97, 1.44, 1.35, 0.85, 0.75, 0.74, 0.75]}}, "r²SCAN": {"distance_along_it_angstrom": [0.0, 0.91, 1.82, 2.68, 3.98, 5.28, 6.43], "uncorrected_energy_eV": [0.0, 0.01, 0.09, 0.43, -0.13, -0.74, -0.86], "lengths_angstrom": {"Hf2–H251": [2.22, 2.33, 2.39, 2.82, 3.1, 3.63, 4.19], "Hf8–O90": [3.15, 3.15, 2.57, 2.36, 2.38, 2.39, 2.3], "Hf15–H251": [2.9, 2.96, 2.93, 2.93, 2.89, 3.33, 3.69], "Hf17–O50": [2.12, 2.14, 2.19, 2.39, 2.81, 3.31, 3.43], "Hf40–O226": [3.43, 3.44, 3.25, 3.07, 2.97, 2.73, 2.55], "O50–Al123": [3.04, 2.69, 2.15, 1.95, 1.87, 1.86, 1.87], "O115–Al126": [2.23, 2.21, 2.18, 2.21, 2.26, 2.43, 2.57], "O116–Al123": [2.56, 2.73, 2.83, 2.77, 2.5, 2.02, 1.95], "O116–H252": [0.97, 0.98, 1.0, 1.4, 1.84, 2.04, 2.62], "Al123–H251": [1.68, 1.73, 1.79, 2.09, 2.99, 3.38, 3.27], "H251–H252": [1.98, 1.47, 1.33, 0.86, 0.75, 0.74, 0.74]}}}, "hydrogen's_vibrations_in_r²SCAN": {"moving_atoms_with_all_others_held": ["H251", "H252"], "harmonic_modes_per_cm": {"start": [634, 844, 1068, 1172, 1507, 3452], "top": ["303i", 413, 810, 1183, 1399, 2661], "end": [258, 427, 481, 583, 731, 4309]}, "zero_point_energy_to_add_eV": {"barrier": {"H": -0.137, "D": -0.097}, "reverse_barrier": {"H": -0.02, "D": -0.014}, "reaction_energy": {"H": -0.117, "D": -0.083}}}, "rates": {"about": "Estimates as (kT/h) exp(−barrier/kT), with any zero-point term above, and with no entropy or tunnelling. They are for atoms that already lie as at that end, so the supply of a reactant isn't in them. A barrier under 0.15 eV has none, nor has a path with no top between its ends, or an end that is held or that lies over a dip. The isotope ratio is from the harmonic partition functions of the modes above. An error of 0.1 eV is a factor of 18 at 125 °C, and of 6 at 400 °C.", "forward at 125 °C": {"log10_per_second": {"HSE06": 8.1, "HISS": 6.6, "r²SCAN": 9.7}, "spread_in_decades": 3.1, "rate_over_that_with_D_for_every_moving_H": 3.1}, "forward at 400 °C": {"log10_per_second": {"HSE06": 10.3, "HISS": 9.4, "r²SCAN": 11.3}, "spread_in_decades": 1.9, "rate_over_that_with_D_for_every_moving_H": 2.1}, "reverse at 125 °C": {"log10_per_second": {"HSE06": -3.2, "HISS": -4.9, "r²SCAN": -3.3}, "spread_in_decades": 1.7, "rate_over_that_with_D_for_every_moving_H": 1.9}, "reverse at 400 °C": {"log10_per_second": {"HSE06": 3.6, "HISS": 2.6, "r²SCAN": 3.6}, "spread_in_decades": 1.0, "rate_over_that_with_D_for_every_moving_H": 1.8}}, "electrons_in_HSE06": {"gap of amorphous HfO₂, eV": 5.55, "start": {"iao_charges": {"H251": -0.3, "H252": 0.38, "Al123": 1.16, "Hf2": 1.53, "Hf15": 1.55, "O116": -0.76}, "localised orbitals over the valence edge of amorphous HfO₂": [{"eV": 5.32, "spin": "both", "filling": 0.0, "largest_shares": {"Hf2": 0.17, "H251": 0.1, "Hf15": 0.07, "Hf17": 0.06}}]}, "top": {"iao_charges": {"H251": -0.13, "H252": 0.17, "Al123": 1.21, "Hf2": 1.6, "Hf15": 1.57, "O116": -0.91}, "localised orbitals over the valence edge of amorphous HfO₂": [{"eV": -0.35, "spin": "both", "filling": 1.0, "largest_shares": {"O116": 0.37, "O188": 0.1, "O228": 0.07}}, {"eV": -0.02, "spin": "both", "filling": 1.0, "largest_shares": {"O116": 0.38, "O119": 0.13, "H251": 0.11}}]}, "end": {"iao_charges": {"H251": 0.07, "H252": -0.03, "Al123": 1.27, "Hf2": 1.6, "Hf15": 1.58, "O116": -0.9}}}, "ends_in_HSE06": {"start": [{"atom": "H251", "bonds_angstrom": {"Al123": 1.684, "Hf2": 2.215}, "bond_angles_degrees": [121.1]}, {"atom": "H252", "bonds_angstrom": {"O116": 0.971}}, {"atom": "Al123", "bonds_angstrom": {"H251": 1.684, "O188": 1.77, "O201": 1.792, "O100": 1.804}, "bond_angles_degrees": [98.1, 103.6, 110.8, 112.4, 114.5, 115.5]}, {"atom": "Hf2", "bonds_angstrom": {"O48": 1.975, "O226": 2.001, "O210": 2.077, "O247": 2.111, "O50": 2.187, "H251": 2.215}}, {"atom": "Hf15", "bonds_angstrom": {"O179": 1.914, "O50": 2.004, "O44": 2.007, "O103": 2.075, "O226": 2.127}}, {"atom": "O116", "bonds_angstrom": {"H252": 0.971, "Al140": 1.794, "Al152": 1.898}, "bond_angles_degrees": [101.2, 101.4, 120.4]}], "end": [{"atom": "H251", "bonds_angstrom": {"H252": 0.746}}, {"atom": "H252", "bonds_angstrom": {"H251": 0.746}}, {"atom": "Al123", "bonds_angstrom": {"O100": 1.825, "O188": 1.827, "O50": 1.864, "O116": 1.949, "O201": 2.017}}, {"atom": "Hf2", "bonds_angstrom": {"O226": 1.998, "O48": 2.003, "O247": 2.014, "O210": 2.054, "O50": 2.121}}, {"atom": "Hf15", "bonds_angstrom": {"O103": 1.976, "O44": 1.993, "O179": 1.996, "O50": 2.082, "O226": 2.169}}, {"atom": "O116", "bonds_angstrom": {"Al140": 1.763, "Al152": 1.833, "Al123": 1.949}, "bond_angles_degrees": [92.3, 111.2, 153.9]}]}, "near_atoms_in_HSE06_angstrom": {"start": {"H252": [1.07, 0.46, 0.1], "H251": [-0.53, 0.69, -1.04], "O116": [0.73, 0.45, 1.01], "Al123": [-1.46, 1.45, 0.14], "O188": [-1.78, 0.5, 1.6], "Al140": [1.7, -0.88, 1.73], "Al152": [1.03, 2.25, 1.53], "O50": [-1.55, 1.79, -2.87], "O100": [-0.36, 2.83, 0.49], "Al159": [-2.27, -1.23, 1.14], "O208": [-1.56, -2.38, -0.2], "O247": [2.17, 1.06, -1.36], "O228": [2.74, -0.85, 0.34], "Al131": [2.7, -0.67, -1.47], "O245": [-3.07, -0.42, -0.43], "Hf2": [0.61, 1.87, -2.53], "O82": [1.79, -1.45, -2.71], "O78": [1.43, -2.65, 1.95], "O119": [0.45, 1.91, 3.15], "O191": [2.89, 1.99, 1.22], "Hf15": [-1.68, -0.06, -3.61], "O201": [-2.91, 2.25, -0.56], "O63": [2.04, -0.48, 3.41], "O226": [0.34, 0.49, -3.96], "Al134": [3.6, 1.96, -0.54], "Al168": [1.79, -3.85, 0.69], "O244": [2.63, -3.3, -0.8], "Al148": [-1.09, -4.09, -0.85], "O103": [-0.68, -1.85, -3.95], "Al158": [-4.17, 0.97, -0.76], "O210": [-0.2, 3.76, -2.3], "O44": [-3.04, -1.41, -3.01], "Hf17": [-2.32, 3.64, -2.15], "O66": [-4.41, 0.73, -2.49], "O48": [1.89, 3.05, -3.47], "Hf8": [1.08, -1.33, -4.84], "O179": [-2.29, 0.25, -5.4], "O115": [1.54, -4.71, 3.96], "Hf40": [-1.33, 1.86, -6.68], "O90": [-0.07, 0.42, -7.24], "Al126": [2.95, 4.96, 5.08]}, "top, those over 0.1 Å from the start": {"H252": [0.0, 0.0, 0.0], "H251": [-0.49, -0.2, -0.66], "O116": [0.69, 0.36, 1.15], "Al123": [-1.56, 1.32, -0.1], "O188": [-1.84, 0.54, 1.52], "Al152": [0.96, 2.08, 1.45], "O50": [-1.25, 1.35, -2.03], "O100": [-0.37, 2.7, 0.32], "O247": [2.28, 1.12, -1.41], "O245": [-3.02, -0.36, -0.49], "Hf2": [0.79, 1.84, -2.59], "O82": [1.66, -1.32, -2.58], "Hf15": [-1.66, -0.1, -3.45], "O201": [-3.05, 2.3, -0.55], "O226": [0.22, 0.67, -4.11], "O210": [-0.27, 3.61, -2.5], "O44": [-3.0, -1.54, -3.04], "Hf17": [-2.34, 3.64, -2.02], "O48": [1.97, 3.12, -3.52], "Hf8": [0.87, -1.16, -5.21], "O179": [-2.3, 0.32, -5.24], "Hf40": [-1.2, 1.79, -6.54], "O90": [0.08, 0.22, -6.89]}, "end, those over 0.1 Å from the start": {"H252": [0.73, -1.59, -0.67], "H251": [0.07, -1.77, -0.39], "O116": [0.54, 0.55, 0.84], "Al123": [-1.09, 1.27, 0.05], "O188": [-1.88, 0.5, 1.51], "Al140": [1.52, -0.72, 1.55], "Al152": [1.06, 2.21, 1.43], "O50": [-0.73, 0.7, -1.69], "O100": [-0.29, 2.87, 0.35], "O208": [-1.66, -2.48, -0.14], "O247": [2.42, 1.14, -1.49], "O228": [2.77, -0.74, 0.33], "O245": [-3.14, -0.56, -0.46], "Hf2": [0.88, 1.68, -2.66], "O82": [1.78, -1.25, -2.74], "O78": [1.35, -2.54, 1.82], "Hf15": [-1.57, -0.23, -3.35], "O201": [-2.75, 2.14, -0.71], "O63": [1.97, -0.45, 3.31], "O226": [0.18, 0.69, -4.25], "Al134": [3.73, 2.0, -0.55], "Al168": [1.74, -3.75, 0.57], "O244": [2.59, -3.24, -0.94], "O103": [-0.56, -1.83, -3.94], "Al158": [-4.08, 0.91, -0.78], "O210": [-0.4, 3.29, -2.61], "O44": [-2.95, -1.64, -3.03], "Hf17": [-2.38, 3.7, -1.97], "O66": [-4.26, 0.65, -2.54], "O48": [1.98, 3.14, -3.48], "Hf8": [0.92, -1.19, -5.25], "O179": [-2.27, 0.27, -5.16], "O115": [1.44, -4.62, 3.79], "Hf40": [-1.15, 1.7, -6.4], "O90": [0.1, 0.16, -6.92], "Al126": [2.99, 4.9, 5.15]}}, "other_routes_in_r²SCAN": ["Its top lies 0.07 eV over the given one's."], "in_a_second_code_eV": {"about": "r²SCAN single points on the same structures, over the start and uncorrected.", "VASP 6.6.1": {"top": 0.45, "end": -0.85}, "our DFT code": {"top": 0.43, "end": -0.86}}, "run_times": ["r²SCAN relaxation in our DFT code (250 atoms): 68 s on 16 vCPUs (AMD EPYC).", "r²SCAN single point with a search for lower states in our DFT code, 4 runs (250 to 251 atoms): 227 to 351 s each on 16 vCPUs (AMD EPYC).", "searches for saddles and their ends with a learned potential, and not DFT (251 atoms): 59 s on one shared H100.", "r²SCAN single point in our DFT code, 4 runs (251 atoms): 52 to 152 s each on 16 vCPUs (AMD EPYC, Intel Xeon).", "r²SCAN relaxation of a reaction's end in our DFT code, 4 runs (251 atoms): 111 to 296 s each on 16 vCPUs (AMD EPYC).", "r²SCAN elastic band in our DFT code, 2 runs (251 atoms): 1,180 to 5,012 s each on 16 vCPUs (AMD EPYC, Intel Xeon).", "HSE06 relaxation in our DFT code (250 atoms): 497 s on 16 vCPUs (AMD EPYC).", "HSE06 single point with a search for lower states in our DFT code (250 atoms): 50 s on one H200.", "HSE06 relaxation of a reaction's end in our DFT code, 2 runs (251 atoms): 908 to 1,158 s each on 16 vCPUs (AMD EPYC 9755, Intel Xeon).", "HSE06 elastic band in our DFT code (251 atoms): 9,710 s on 32 vCPUs (Intel Xeon).", "HSE06 single point with a search for lower states in our DFT code, 3 runs (251 atoms): 1,750 to 2,283 s each on 32 vCPUs (Intel Xeon).", "HISS single point with a search for lower states in our DFT code, 3 runs (251 atoms): 978 to 2,878 s each on 32 vCPUs (AMD EPYC, Intel Xeon).", "HISS single point with a search for lower states in our DFT code (250 atoms): 88 s on one H200.", "r²SCAN displacements of hydrogen in our DFT code, 3 runs (251 atoms): 330 to 779 s each on 16 vCPUs (AMD EPYC, Intel Xeon)."]}